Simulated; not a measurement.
{"material": "amorphous Ni₆₈Si₂₄Zr₈", "family": "amorphous metals", "design": {"base": "Ni", "second": "Si", "second_percent": 24, "third": "Zr", "third_percent": 8, "fourth": null, "fourth_percent": 0}, "nominal_atomic_percent": {"Ni": 68.0, "Si": 24.0, "Zr": 8.0}, "method": "The learned potential PET-MAD-S 1.6 cooled 6 melts of about 100 atoms (starting temperature 1900 to 2200 K) at 21 to 72 K/ps, with its pressure corrected to DFT's, to 45% of their starting temperature, and then to 300 K in a few ps. r²SCAN then relaxed each glass's atoms and volume at 0 K. So fast a quench leaves more disorder than a real glass has, and the composition may really crystallise or unmix. VASP then calculated the cells in r²SCAN at one k-point, without spin. A cell counts as relaxed if no force is over 0.15 eV/Å. A learned potential proposes how the ions follow a strain, and directions in which it slides are pinned. That can leave one cell's modulus a fifth too high. The moduli are Voigt's averages, an upper bound. Neighbours are counted within the mean of their solid-angle shells, and their means are over the atoms. The mean bond length averages each kind of bond's median. In the list of neighbours alone, the pairs of Zr with any metal are instead counted up to the first minimum in each pair's radial distribution function, pooled over our metallic glasses: 3.74 Å for Ni–Zr and 4.18 Å for Zr–Zr. Those minima are broad, and cutoffs that were 0.1 Å shorter would lower the count around Zr by 2%. The longest of those pairs needn't touch. The solid-angle shells leave out a large atom's furthest neighbours, so the mean coordination number is under this list's average of 12.4, and the mean bond length is shorter than it would be over this list's pairs. Counts up to those minima weren't in the check against measurements. The formation energy is from the elements' crystals and molecules, whose runs had their own cutoff and k-meshes, with no correction.", "check_against_measurements": {"summary": "Against measurements on amorphous metals, this method's mean error, and its root-mean-square error in a change, were: density 3% high and 9% (31 cases); Young's modulus 9% low and 17% (58 cases, and 2 with no value). Over amorphous materials of all sorts, they were 1% high and 2% for 50 bond lengths, and 1% high and 13% for 53 coordination numbers. No formation energy or thermal conductivity was compared. Magnetisations were compared almost only for alloys rich in Fe, Co and Ni. The spins start parallel, so a dilute alloy can keep a moment here and really be no ferromagnet, as Co₄₅Y₅₅ did, with 0.12 T.", "properties": {"density": {"bar": "missed, with an error in a change of 9%, against a bar of 5.5% and 80% for predicting no change", "least_change_taken_as_resolved": "10%"}, "Young's modulus": {"bar": "missed, with an error in a change of 17% (20% among films), against a bar of 11% and 81% for predicting no change", "least_change_taken_as_resolved": "22%"}}}, "caution": "Some of these results are doubtful; see the notes after them.", "density_g_per_cm3": {"mean": 7.664, "standard_error": 0.009, "cells": 6}, "youngs_modulus_gpa": null, "mean_coordination": {"mean": 12.037, "standard_error": 0.048, "cells": 6}, "mean_bond_length_angstrom": {"mean": 2.539, "standard_error": 0.002, "cells": 6}, "formation_energy_ev_per_atom": {"mean": -0.427, "standard_error": 0.003, "cells": 6}, "reuss_lower_bound_on_youngs_modulus_gpa": null, "neighbours": {"Ni": {"Ni": {"number": 7.716, "median_distance_angstrom": 2.568}, "Si": {"number": 3.176, "median_distance_angstrom": 2.352}, "Zr": {"number": 1.525, "median_distance_angstrom": 2.802}}, "Si": {"Ni": {"number": 9.0, "median_distance_angstrom": 2.352}, "Si": {"number": 0.694, "median_distance_angstrom": 2.823}, "Zr": {"number": 1.056, "median_distance_angstrom": 2.931}}, "Zr": {"Ni": {"number": 12.958, "median_distance_angstrom": 2.802}, "Si": {"number": 3.167, "median_distance_angstrom": 2.931}, "Zr": {"number": 0.792, "median_distance_angstrom": 3.585}}}, "notes_on_the_results": {"why_null": "Values of youngs_modulus_gpa and reuss_lower_bound_on_youngs_modulus_gpa that aren't known to be sound are left out.", "remarks": ["1 of the 6 melts showed Bragg peaks at first, and ended amorphous only when cooled again, faster.", "For Si–Si, over half of the pairs counted lie more than 0.4 Å beyond the sum of their covalent radii, so the figures may take in near contacts as well as bonds."]}, "run_times": ["melt and quench on the learned potential PET-MAD-S 1.6 (with VASP's single points, to correct its pressure), 6 runs (100 atoms): 6,679 to 9,331 s each on 4 vCPUs (AMD EPYC).", "r²SCAN relaxation in VASP, 6 runs (100 atoms): 497 to 2,295 s each on 16 vCPUs (AMD EPYC).", "r²SCAN elastic constants in VASP, 6 runs (100 atoms): 950 to 1,527 s each on 16 vCPUs (AMD EPYC)."]}